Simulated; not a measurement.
{"formula": "RuAsSe", "space_group": "P2_1", "property": "self-trapping of a carrier as a small polaron", "of": {"carrier": "hole"}, "method": {"name": "r²SCAN supercell at one k-point, searched from several distortions in PBEsol, with the carrier's self-interaction avoided by taking its energy from an orbital of the distorted, neutral cell and its forces from a run with a twentieth of it", "program": "VASP 6.6.1, with our DFT code for the permittivities", "known_error": "In 34 cases in oxides and halides, of which only three were free holes, it agreed with measurement on whether a carrier traps itself."}, "notes": ["A starting distortion around a single atom was calculated for Ru and Se, and for no other element. Much of the valence-band top lies on Ru.", "Only a few of the crystal's bonds and sites were distorted, so a trap elsewhere isn't ruled out."], "structure": {"cell": {"a": 6.12, "b": 6.09, "c": 6.201, "beta": 112.98}, "sites": [["Ru", "2a", 0.2243, 0, 0.4571], ["Ru", "2a", 0.2247, 0.4985, 0.9591], ["As", "2a", 0.1553, 0.1397, 0.0737], ["As", "2a", 0.3501, 0.6332, 0.3758], ["Se", "2a", 0.1603, 0.3748, 0.5672], ["Se", "2a", 0.3461, 0.8808, 0.8799]], "relaxed_in": "r²SCAN", "starting_structure": "a calculated one from the Open Quantum Materials Database"}, "values": {"trapping_energy_eV": 0.0}, "ground_state": {"method": "r²SCAN", "program": "our DFT code", "energy_above_hull_meV_per_atom": 33, "magnetic_order": "none"}, "notes_on_the_results": {"notes": ["The supercell has 72 atoms, and its images lie 11.5 Å apart. In that cell, at one mean-value k-point, away from Γ, VASP relaxed six starting distortions with PBEsol, in which none bound the hole, and then the likeliest of them with r²SCAN. In r²SCAN, at that k-point, the undistorted cell's highest filled orbital is 83% on Ru, 9% on Se and 8% on As, counting only what lies within spheres about the atoms.", "No self-trapped hole was found. From the likeliest starting structure it spread too far to count as localised in both functionals, even when the forces that it exerts on the atoms were artificially increased. So the trapping energy is given as 0. A large polaron, wider than the cell, isn't ruled out.", "The remaining notes are on the crystal's structure and ground state.", "The crystal lies 33 meV per atom above another structure of this formula, one from our own calculations in space group P2_1/c.", "At its size, the gap in r²SCAN is typically 20 to 40% too narrow, by our tests, and can be under half the real one."]}, "run_times": {"this_property": ["Our DFT code, r²SCAN single point (12 atoms, 48 k-points): 19 s on 4 vCPUs (Intel Xeon).", "Our DFT code, r²SCAN DFPT Γ-point phonons, permittivity and Born charges with their ground state (12 atoms, 5×5×5 k-mesh, further k-points of its own for the field's response): 3.1 min on 16 vCPUs (Intel Xeon)."]}}